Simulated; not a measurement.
{"series": "dissociative adsorption, as the cover of the other sites changes (reaction: AsH₃(g) → AsH₂* + H*; crystal: Si; face: (001)-2×1 with rebonded SB steps; at two neighbouring rebonded atoms at a step's foot (bare Si and bare Si))", "what_changes": "the cover of the other sites", "about": "These values are gathered from the members' own records, and the series may have further members that aren't given here. A pair of members is compared in the methods that have both. The methods disagree on it if two put it in opposite orders, each by more than any stated margin, and it's otherwise too close to tell if one is within that margin. Signs are counted likewise. A percentage is null where the mean size is within the margin. Agreement between methods doesn't show that they're right.", "quantities": [{"quantity": "the adsorption energy, in eV", "methods_and_checks": ["Plane-wave PAW DFT on slabs in the DFT code, with no zero-point terms. A learned potential proposed the structures, r²SCAN+rVV10 converged them, and any other method is a single point on those. This sort of step missed our check against measurements. Against 3 measured activation energies of hydrides' and HCl's sticking on Si(001) and Ge(001), with zero-point terms added and the lowest of our mechanisms for each, r²SCAN+rVV10 was off by 0.33 eV on average (98% of their mean size), and too low in each. On the same structures the error was 0.26 eV (77%) in HSE06-D3(BJ), 0.21 eV (62%) in rev-vdW-DF2, 0.19 eV (57%) in RPBE. An apparent activation energy of sticking is only a rough measure of the saddle's energy from the gas. RPBE has no dispersion term, so can put a state that dispersion binds, as it does a large adsorbed molecule, far too high. The methods' agreement is therefore also counted without it."], "members": [{"member": "H", "r²SCAN+rVV10": -0.66, "HSE06-D3(BJ)": -0.88, "rev-vdW-DF2": -0.77, "RPBE": -0.36}, {"member": "none", "note": "Its own record lists a doubt.", "r²SCAN+rVV10": -1.05, "HSE06-D3(BJ)": -1.28, "rev-vdW-DF2": -0.89, "RPBE": -0.51}], "agreement": {"margin": 0.03, "all methods but RPBE": {"on_each_member's_sign": {"agree": 2, "disagree": 0}, "on_each_pair's_order": {"agree": 1, "disagree": 0}}, "all methods": {"on_each_member's_sign": {"agree": 2, "disagree": 0}, "on_each_pair's_order": {"agree": 1, "disagree": 0}}, "HSE06-D3(BJ) against r²SCAN+rVV10": {"on_each_member's_sign": {"agree": 2, "disagree": 0}, "on_each_pair's_order": {"agree": 1, "disagree": 0}, "mean_difference": -0.225, "mean_absolute_difference_as_percent_of_the_mean_size": 26.3, "mean_absolute_difference_in_changes_between_members_as_percent_of_their_mean_size": 2.6}, "rev-vdW-DF2 against r²SCAN+rVV10": {"on_each_member's_sign": {"agree": 2, "disagree": 0}, "on_each_pair's_order": {"agree": 1, "disagree": 0}, "mean_difference": 0.025, "mean_absolute_difference_as_percent_of_the_mean_size": 15.8, "mean_absolute_difference_in_changes_between_members_as_percent_of_their_mean_size": 69.2}, "RPBE against r²SCAN+rVV10": {"on_each_member's_sign": {"agree": 2, "disagree": 0}, "on_each_pair's_order": {"agree": 1, "disagree": 0}, "mean_difference": 0.42, "mean_absolute_difference_as_percent_of_the_mean_size": 49.1, "mean_absolute_difference_in_changes_between_members_as_percent_of_their_mean_size": 61.5}}}, {"quantity": "the reaction energy, in eV", "methods_and_checks": ["Plane-wave PAW DFT on slabs in the DFT code, with no zero-point terms. A learned potential proposed the structures, r²SCAN+rVV10 converged them, and any other method is a single point on those. This sort of step missed our check against measurements. Against 3 measured activation energies of hydrides' and HCl's sticking on Si(001) and Ge(001), with zero-point terms added and the lowest of our mechanisms for each, r²SCAN+rVV10 was off by 0.33 eV on average (98% of their mean size), and too low in each. On the same structures the error was 0.26 eV (77%) in HSE06-D3(BJ), 0.21 eV (62%) in rev-vdW-DF2, 0.19 eV (57%) in RPBE. An apparent activation energy of sticking is only a rough measure of the saddle's energy from the gas. RPBE has no dispersion term, so can put a state that dispersion binds, as it does a large adsorbed molecule, far too high. The methods' agreement is therefore also counted without it."], "members": [{"member": "H", "r²SCAN+rVV10": -2.72, "HSE06-D3(BJ)": -2.85, "rev-vdW-DF2": -2.69, "RPBE": -2.29}, {"member": "none", "note": "Its own record lists a doubt.", "r²SCAN+rVV10": -2.67, "HSE06-D3(BJ)": -2.74, "rev-vdW-DF2": -2.37, "RPBE": -1.99}], "agreement": {"margin": 0.03, "all methods but RPBE": {"on_each_member's_sign": {"agree": 2, "disagree": 0}, "on_each_pair's_order": {"agree": 1, "disagree": 0}}, "all methods": {"on_each_member's_sign": {"agree": 2, "disagree": 0}, "on_each_pair's_order": {"agree": 1, "disagree": 0}}, "HSE06-D3(BJ) against r²SCAN+rVV10": {"on_each_member's_sign": {"agree": 2, "disagree": 0}, "on_each_pair's_order": {"agree": 1, "disagree": 0}, "mean_difference": -0.1, "mean_absolute_difference_as_percent_of_the_mean_size": 3.7, "mean_absolute_difference_in_changes_between_members_as_percent_of_their_mean_size": 120.0}, "rev-vdW-DF2 against r²SCAN+rVV10": {"on_each_member's_sign": {"agree": 2, "disagree": 0}, "on_each_pair's_order": {"agree": 1, "disagree": 0}, "mean_difference": 0.165, "mean_absolute_difference_as_percent_of_the_mean_size": 6.1, "mean_absolute_difference_in_changes_between_members_as_percent_of_their_mean_size": 540.0}, "RPBE against r²SCAN+rVV10": {"on_each_member's_sign": {"agree": 2, "disagree": 0}, "on_each_pair's_order": {"agree": 1, "disagree": 0}, "mean_difference": 0.555, "mean_absolute_difference_as_percent_of_the_mean_size": 20.6, "mean_absolute_difference_in_changes_between_members_as_percent_of_their_mean_size": 500.0}}}]}